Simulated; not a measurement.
{"formula": "Ti5CuGa3", "space_group": "P6_3/mcm", "property": "magnetic ordering temperature, exchange couplings and magnons", "method": {"name": "r²SCAN linear response, with a classical Monte Carlo", "program": "The DFT code and UppASD 6.0.2"}, "notes": ["The spins are turned slightly, with all the electrons free to relax, and the energy is mapped on E = −Σ J e·e over pairs of unit vectors, so a positive J favours parallel spins.", "The Curie–Weiss temperature is much rougher than an ordering temperature, and can have the wrong sign where couplings compete.", "A coupling's neighbours are the number of such pairs that an atom of its first site has, on average.", "An element's sites are numbered as they come in the structure.", "The remaining notes are on the crystal's structure and ground state.", "r²SCAN can give a metal moments that are too large, or that the real one lacks, and can choose the wrong order."], "caution": "Some of these results are doubtful; see the notes after them.", "values": {"neel_temperature_K": 109, "mean_field_temperature_K": 171, "curie_weiss_temperature_K": 138, "model_keeps_the_order": true, "magnon_bandwidth_meV": 152, "mean_spins_with_what_they_induce_μB": {"Ti1": 0.92}, "chief_couplings": [{"pair": "Ti1–Ti1", "distance_Å": 2.68, "neighbours": 2, "spins": "parallel", "J_meV": 7.7}, {"pair": "Ti1–Ti1", "distance_Å": 4.49, "neighbours": 3, "spins": "opposed", "J_meV": -4.4}, {"pair": "Ti1–Ti1", "distance_Å": 5.35, "neighbours": 2, "spins": "parallel", "J_meV": 9.4}, {"pair": "Ti1–Ti1", "distance_Å": 6.99, "neighbours": 6, "spins": "opposed", "J_meV": 0.44}, {"pair": "Ti1–Ti1", "distance_Å": 8.23, "neighbours": 12, "spins": "parallel", "J_meV": 0.6}, {"pair": "Ti1–Ti1", "distance_Å": 9.2, "neighbours": 6, "spins": "opposed", "J_meV": 0.7}, {"pair": "Ti1–Ti1", "distance_Å": 10.7, "neighbours": 2, "spins": "parallel", "J_meV": -2.3}]}, "structure": {"cell": {"a": 7.779, "c": 5.35}, "sites": [["Ti", "4d", "1/3", "2/3", 0], ["Ti", "6g", 0.2977, 0, 0.25], ["Cu", "2b", 0, 0, 0], ["Ga", "6g", 0.636, 0, 0.25]], "relaxed_in": "r²SCAN", "starting_structure": "a calculated one from the Alexandria database"}, "ground_state": {"method": "r²SCAN", "program": "dft", "energy_above_hull_meV_per_atom": 43, "magnetic_order": "antiferromagnetic", "kind_of_order_is_decided_in_this_method": false}, "notes_on_the_results": {"notes": ["In this calculation it is a metal.", "All of one atom's couplings add up to: Ti1 +44.1 meV. In such a sum each counts as positive where it favours this order. The model fades them out between 12 and 24 Å, and each sum is of the faded ones, though the chief couplings are given whole. In the model, parallel spins lie 4.2 meV per spin above this order, with the structure held.", "In the model this order is stable against every small turn, so no spiral, canting or other order lies lower.", "Moments this small change their size as they turn, which the model leaves out, so the temperatures may be wrong by a factor of two or more. Couplings that oppose this order cancel 38% of those that favour it. The Monte Carlo's figure is sensitive to errors in that share.", "The magnons are from linear spin-wave theory without anisotropy, and long waves travel at 10 km/s. But the long waves depend too much on distant couplings for that to be given as a value. The higher magnons would be broadened by the electrons' spin flips. The model holds these small moments at a fixed size, so its magnons may be far off.", "The response is on a k-mesh of 441 points, with a smearing of 0.1 eV.", "A metal's distant couplings converge slowly. In our test on 142 metals of up to 16 atoms, by the force theorem, a k-mesh 1.5 times as fine, with the couplings faded out by 36 Å, changed the mean-field temperature by a median 1%. It changed those stiffnesses and magnon speeds that we would give as values by a median 3%, and one in ten by over 14%, and it reversed the order's stability against small turns in 9 of the metals.", "With all its spins parallel, the crystal lies 1.5 meV per spin above this order in r²SCAN, which is far less than in the model. The long magnons' speed rests on that energy, so the model's is doubtful.", "The remaining notes are on the crystal's structure and ground state.", "The magnetic order is undecided, since the lowest states are too close to rank with confidence."]}, "run_times": {"this_property": ["r²SCAN single point (18 atoms, 80 k-points, spin-polarised, light settings): 19 s on 4 vCPUs (AMD EPYC).", "r²SCAN single point with exchange couplings (18 atoms, 441 k-points, spin-polarised): 17 min on 60 vCPUs (Intel Xeon).", "UppASD, classical Heisenberg Monte Carlo temperature scan with the model's ground state and spin waves (4 spins and 1,664 couplings per cell, supercells of some thousands of spins): 6.5 min on 2 vCPUs (AMD EPYC).", "Together these used 17 vCPU-hours."]}}